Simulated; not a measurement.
{"formula": "YCoB2", "space_group": "Pnma", "property": "effective masses", "method": {"name": "r²SCAN without spin–orbit coupling or phonons, as the bare bands' conductivity masses, averaged over each edge's carriers at 300 K", "program": "The DFT code and BoltzTraP2 26.3.1", "known_error": "We have no test on magnets, whose masses depend strongly on the functional."}, "notes": ["A carrier's mass is the harmonic mean over directions.", "The distance to the next band is the least at one k-point, among the states within 0.1 eV of the edge.", "The moments are held in their order, which a real crystal may have lost at 300 K. Another order, even of nearly the same energy, can halve or double a heavy mass.", "Coordinates of k are in the reciprocal axes of the conventional cell.", "The remaining notes are on the crystal's structure and ground state.", "r²SCAN puts the magnetic metals Cr, Fe and Co too low in energy beside many of their compounds, so one that has been made can seem unstable, most of all where that element is among its competing phases.", "r²SCAN can choose the wrong magnetic order, or give one to a crystal that really has none."], "caution": "Some of these results are doubtful; see the notes after them.", "values": {"electron_mass_mₑ": 2.5, "electron_masses_by_direction_mₑ": {"along a": 1.6, "along c": 2.1, "along b": 8.6}, "electron_density_of_states_mass_mₑ": 3.8, "effective_density_of_conduction_states_at_300_K_per_cm3": 1.9e+20, "conduction_bottom_at": "Γ", "distance_to_the_next_conduction_band_of_its_spin_eV": 0.21, "hole_mass_mₑ": 1.2, "hole_masses_by_direction_mₑ": {"along c": 0.88, "along b": 1.3, "along a": 1.8}, "hole_density_of_states_mass_mₑ": 2.0, "effective_density_of_valence_states_at_300_K_per_cm3": 7.2e+19, "valence_top_at": "near k = (0.02, 0.5, 0.27)", "distance_to_the_next_valence_band_of_its_spin_eV": 0.15}, "structure": {"cell": {"a": 5.766, "b": 5.222, "c": 6.096}, "sites": [["Y", "4c", 0.0053, 0.25, 0.1571], ["Co", "4c", 0.1824, 0.25, 0.6805], ["B", "8d", 0.1251, 0.5884, 0.4576]], "relaxed_in": "r²SCAN", "starting_structure": "a calculated one from the Alexandria database"}, "ground_state": {"method": "r²SCAN", "program": "dft", "energy_above_hull_meV_per_atom": 77, "magnetic_order": "antiferromagnetic"}, "notes_on_the_results": {"notes": ["HSE06 puts the conduction bottom at zone-boundary point k = (0, 0.5, 0), so the electrons' masses may differ from these.", "HSE06 puts the valence top at zone-boundary point k = (0, 0.5, 0.5), so the holes' masses may differ from these.", "The gap of these bands, 0.11 eV, is well under HSE06's, 0.26, but HSE06 can overstate the gaps of such compounds, so either may be the nearer.", "The real crystal may be a metal, without these band edges.", "The remaining notes are on the crystal's structure and ground state.", "Calculated moments can open a gap as narrow as this crystal's in one that is really a metal, as r²SCAN's do in TaSe₂, though a real gap may also be wider."]}, "run_times": {"this_property": ["r²SCAN single point with band energies, 6 runs (16 atoms, 192 k-points, spin-polarised): from 15 s (bands at 2 k-points) to 58 s (bands at 320 k-points) on 16 vCPUs (AMD EPYC), summing to 3.7 min.", "BoltzTraP2, band interpolation and Boltzmann transport (16 atoms, 10 bands, 552 irreducible k-points): 8 s on 4 vCPUs (Intel Xeon).", "Together these used 59 vCPU-minutes."]}}